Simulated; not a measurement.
{"material": "AlN with Sc on 50% of the cation sites, as a (0001) film at +1% biaxial strain", "series": ["AlN with n Sc on cation sites, in a cell of 48 formula units, as a film at +1% strain: the number n changes", "AlN with 24 Sc on cation sites, in a cell of 48 formula units, as a film: the strain changes"], "method": "Plane-wave PAW DFT in our DFT code, with static nuclei, in a neutral periodic cell of 48 formula units, Al24Sc24N48. Structures were searched with the learned potential PET-MAD, which also proposed the steps, and relaxed on r²SCAN+rVV10's forces at the k-point (¼, ¼, ¼). Values in r²SCAN, PBEsol and LDA are each relaxed again in that functional, on its own lattice, and HSE06's are single points on the r²SCAN+rVV10 structures. Energies, gaps and charges are taken on four k-points that include Γ, after a search for lower electronic states, which also tries spin in the main method, and in the others if the gap is narrow. A gap is between the last filled and the first empty level there, a defect's included. The smooth cutoff is centred at 570 eV, or 510 eV in HSE06. The film is a bulk cell with no surfaces, whose plane is held at this strain from the same composition's stress-free wurtzite phase (positive is tensile). Its height is free. The cations are in one fixed quasi-random arrangement. Coordinations are Hoppe's effective ones, with their weighted bond lengths. The dopants' and vacancies' sites aren't searched again in the reversed state, so it can differ in energy. Uniform reversal is a climbing elastic band on which the columns of atoms along c are held in step. The atoms are otherwise free. A barrier is its top over the starting state. That top wasn't tested for a second unstable direction, so a lower way may lie beside it. The polarisation is half the charge that a reversal moves along c, by Berry phases. Those phases, and the images' and the reversed state's energies, are at (¼, ¼, ¼). The steepest slope is the field along c at which the band's own path would run downhill throughout. Nothing is relaxed in a field, so it only estimates the intrinsic coercive field. Real films switch by nuclei and moving walls, at lower fields. The free path holds no atoms, and its barrier depends on the cell's size. It was searched with PET-MAD, on which its way between the saddles rests. The other methods have only the saddle that is highest in the main one.", "known_errors": ["The checks against measurements give mean differences, for r²SCAN+rVV10 unless another method is named. Our marks were set beforehand. A value's is in brackets, and changes between compositions or stresses have to be within 50% of their size, with 80% going the right way.", "The polarisation, against the remanent one of AlScN, AlBN, AlYN, AlGdN, GaScN and ZnMgO films: 7% off on 15 values (mark 10%); the changes are 37% off; 6 of 6 go the right way. This met our marks.", "The steepest slope of a uniform reversal's energy against its polarisation, in stress-free cells, against alloy films' coercive fields: 4.0 times as large on 9 values (mark 50%). This missed our marks. In clamped AlScN it's 6 times. Films switch by nuclei and moving walls.", "That slope's relative changes, against those of coercive fields: the changes are 39% off; 12 of 14 go the right way. This met our marks.", "Barriers have no measured values. Other dopants weren't checked, nor the effects of vacancies.", "VASP's r²SCAN+rVV10 differs by 1% on 6 barriers (of 228 meV per formula unit on average).", "In undoped crystals, on 24 barriers (of 409 meV per formula unit on average), the differences from the RPA are 3% for r²SCAN+rVV10, 4% for r²SCAN, 8% for PBEsol, 4% for LDA and 2% for HSE06.", "The free path is searched twice, the second time harder, and the lower sound one is kept. ", "Our DFT code warns that the Berry phases' mesh is coarse, but 2×2×4 k-points changed 7 polarisations by 0.2% at most.", "Another quasi-random arrangement of the dopants changed 12 uniform barriers by 4% on average, and 19 meV per formula unit at most."], "doubts": ["Some of these results are doubtful; see the notes after them."], "starting_state": {"r²SCAN+rVV10": {"a_A": 3.418, "c_A": 4.706, "c_over_a": 1.377, "mean_u": 0.4336, "least_and_most_buckling_of_a_column_A": [0.11, 0.46], "volume_per_cation_site_A3": 23.81, "by_element": {"Al": {"coordination": 3.9, "bond_A": 1.92, "bader_charge_e": 2.49}, "Sc": {"coordination": 4.3, "bond_A": 2.113, "bader_charge_e": 1.89}, "N": {"coordination": 3.9, "bond_A": 1.996, "bader_charge_e": -2.19}}, "mean_stress_in_the_plane_GPa": 1.3}, "gap_eV": {"r²SCAN+rVV10": 2.3, "HSE06": 3.1}}, "uniform_reversal": {"by the layered hexagonal structure": {"motion": "Each buckled layer flattens, and buckles the other way.", "barrier_meV_per_formula_unit": {"r²SCAN+rVV10": 40.7, "r²SCAN": 59.7, "HSE06": 40.9}, "polarisation_uC_per_cm2": {"r²SCAN+rVV10": 66.8, "r²SCAN": 74.1}, "steepest_slope_as_a_field_there_and_back_MV_per_cm": {"r²SCAN+rVV10": [6.6, 6.2], "r²SCAN": [8.6, 8.2]}, "reversed_state's_energy_meV_per_formula_unit": {"r²SCAN+rVV10": 1.4, "r²SCAN": 1.9}, "r²SCAN+rVV10": {"anions'_mean_travel_against_the_cations_A": 0.62, "effective_charge_of_an_anion_over_that_travel_e": -3.2, "images": {"charge_switched_uC_per_cm2": [0.0, 6.4, 14.1, 23.6, 35.3, 50.0, 66.4, 83.6, 97.4, 108.9, 119.0, 126.9, 133.6], "energy_meV_per_formula_unit": [0.0, 2.5, 9.0, 18.3, 28.1, 36.7, 40.1, 36.5, 28.8, 19.5, 10.2, 3.8, 1.4], "largest_force_left_eV_per_A": 0.03}}, "top": {"r²SCAN+rVV10": {"a_A": 3.418, "c_A": 4.422, "c_over_a": 1.293, "mean_u": 0.4991, "least_and_most_buckling_of_a_column_A": [-0.01, 0.01], "volume_per_cation_site_A3": 22.37, "by_element": {"Al": {"coordination": 4.1, "bond_A": 1.94, "bader_charge_e": 2.51}, "Sc": {"coordination": 4.7, "bond_A": 2.099, "bader_charge_e": 1.87}, "N": {"coordination": 4.3, "bond_A": 2.011, "bader_charge_e": -2.19}}, "mean_stress_in_the_plane_GPa": -9.8}, "gap_eV": {"r²SCAN+rVV10": 1.31, "HSE06": 2.07}}}}, "lowest_free_path_found": {"search": "PET-MAD relaxed 10 paths, towards 1 reversed state. The one that was kept, by its r²SCAN+rVV10 top, began as the route by the layered hexagonal structure, taken by single columns. It has 9 high summits in PET-MAD, of which r²SCAN+rVV10 refined 1.", "barrier_meV_per_formula_unit": {"r²SCAN+rVV10": 25.6, "r²SCAN": 30.9, "HSE06": 24.8}, "r²SCAN+rVV10": {"barrier_eV_per_cell": 1.23, "barrier_over_the_lowest_uniform_one": 0.63, "columns_at_the_top": {"under a fifth of the way": 8, "on their way": 6, "over four fifths of the way": 10}}, "top": {"r²SCAN+rVV10": {"a_A": 3.418, "c_A": 4.618, "c_over_a": 1.351, "mean_u": 0.5071, "least_and_most_buckling_of_a_column_A": [-0.4, 0.37], "volume_per_cation_site_A3": 23.37, "by_element": {"Al": {"coordination": 3.9, "bond_A": 1.917, "bader_charge_e": 2.5}, "Sc": {"coordination": 4.5, "bond_A": 2.116, "bader_charge_e": 1.88}, "N": {"coordination": 3.9, "bond_A": 1.995, "bader_charge_e": -2.19}}, "mean_stress_in_the_plane_GPa": -2.6}, "gap_eV": {"r²SCAN+rVV10": 1.76, "HSE06": 2.55}}}, "changes": {"from": "AlN with Sc on 50% of the cation sites, as a (0001) film at 0% biaxial strain", "the barrier to uniform reversal by the layered hexagonal structure, in meV per formula unit": {"r²SCAN+rVV10": -36.1, "r²SCAN": -40.9, "HSE06": -36.1, "methods_agree_on_the_sign": "yes among these, but the wurtzite phase isn't kept in PBEsol and LDA", "note": "The other case's record lists a doubt on this."}, "the barrier on the lowest free path found, in meV per formula unit": {"r²SCAN+rVV10": -12.2, "r²SCAN": -11.5, "HSE06": -11.6, "methods_agree_on_the_sign": "yes among these, but the wurtzite phase isn't kept in PBEsol and LDA", "note": "The other case's record lists a doubt on this."}, "the polarisation that reverses by the layered hexagonal structure, in μC/cm²": {"r²SCAN+rVV10": -13.4, "r²SCAN": -12.3, "methods_agree_on_the_sign": "yes among these, but the wurtzite phase isn't kept in PBEsol and LDA", "note": "The other case's record lists a doubt on this."}}, "r²SCAN+rVV10_structure_at_the_top_by_the_layered_hexagonal_structure": {"cell_A": [[10.255, 0.0, 0.0], [0.0, 11.842, 0.0], [0.0, 0.0, 8.844]], "fractional_positions": {"Al": "0.9979 0.0091 0.9787; 0.1586 0.2455 0.9782; 0.9951 0.0061 0.4868; 0.1590 0.2488 0.4886; 0.9930 0.1740 0.7293; 0.1534 0.4122 0.7288; 0.9961 0.6652 0.2395; 0.9905 0.4956 0.4866; 0.9935 0.6580 0.7258; 0.3372 0.1738 0.2381; 0.4998 0.4141 0.2395; 0.5065 0.2516 0.4851; 0.5090 0.9205 0.2358; 0.5099 0.9212 0.7319; 0.8343 0.2504 0.9772; 0.6756 0.0010 0.4856; 0.8329 0.2507 0.4911; 0.6728 0.1665 0.7284; 0.8317 0.4143 0.7288; 0.6688 0.4962 0.9790; 0.8360 0.9113 0.2416; 0.6718 0.4976 0.4887; 0.8348 0.7453 0.4847; 0.6753 0.6629 0.7304", "Sc": "0.9979 0.1644 0.2364; 0.1594 0.4091 0.2362; 0.9920 0.4939 0.9787; 0.1569 0.7546 0.9829; 0.1635 0.9253 0.2352; 0.1535 0.7505 0.4838; 0.1644 0.9255 0.7314; 0.3390 0.0071 0.9858; 0.5061 0.2524 0.9853; 0.3438 0.0087 0.4823; 0.3321 0.1765 0.7310; 0.5087 0.4176 0.7297; 0.3293 0.4907 0.9822; 0.5055 0.7494 0.9793; 0.3319 0.6659 0.2347; 0.3290 0.4892 0.4844; 0.5088 0.7537 0.4871; 0.3295 0.6657 0.7325; 0.6786 0.0015 0.9833; 0.6675 0.1635 0.2415; 0.8252 0.4165 0.2376; 0.8368 0.7487 0.9824; 0.6698 0.6632 0.2363; 0.8378 0.9151 0.7258", "N": "0.9858 0.9961 0.2381; 0.1749 0.2382 0.2385; 0.9946 0.1684 0.4883; 0.1465 0.4090 0.4854; 0.9973 0.0176 0.7268; 0.1495 0.2544 0.7271; 0.9954 0.1698 0.9761; 0.1577 0.4009 0.9808; 0.9937 0.5090 0.2367; 0.1527 0.7493 0.2351; 0.9864 0.6553 0.4861; 0.1589 0.9292 0.4828; 0.9944 0.4959 0.7263; 0.1492 0.7479 0.7305; 0.9989 0.6609 0.9790; 0.1575 0.9319 0.9834; 0.3534 0.0113 0.2349; 0.4942 0.2553 0.2408; 0.3344 0.1856 0.4840; 0.5139 0.4120 0.4840; 0.3482 0.9999 0.7314; 0.5161 0.2461 0.7300; 0.3231 0.1793 0.9821; 0.5109 0.4224 0.9822; 0.3386 0.4898 0.2357; 0.5010 0.7618 0.2351; 0.3312 0.6654 0.4846; 0.5178 0.9252 0.4872; 0.3180 0.4885 0.7314; 0.5157 0.7541 0.7324; 0.3294 0.6656 0.9809; 0.5077 0.9191 0.9797; 0.6745 0.9876 0.2405; 0.8323 0.2503 0.2382; 0.6707 0.1657 0.4891; 0.8304 0.4128 0.4902; 0.6666 0.0064 0.7274; 0.8315 0.2521 0.7276; 0.6808 0.1711 0.9818; 0.8191 0.4072 0.9755; 0.6522 0.4940 0.2382; 0.8441 0.7528 0.2407; 0.6788 0.6586 0.4860; 0.8372 0.9134 0.4818; 0.6806 0.5049 0.7282; 0.8352 0.7387 0.7261; 0.6713 0.6524 0.9809; 0.8512 0.9199 0.9823"}}, "notes_on_the_results": {"doubts": ["In PBEsol the stress-free wurtzite phase wasn't kept, so it has no film.", "In LDA the stress-free wurtzite phase wasn't kept, so it has no film."]}, "run_times": ["one route's r²SCAN+rVV10 relaxations and elastic bands in our DFT code, with starts and steps from PET-MAD (96 atoms): 757 s on 8 vCPUs (AMD EPYC).", "a search for paths with PET-MAD, and its r²SCAN+rVV10 saddles in our DFT code, 2 runs (96 atoms): 2,301 to 4,154 s each on 16 vCPUs (AMD EPYC).", "r²SCAN+rVV10 single points in our DFT code, with a search for lower electronic states and Bader charges (96 atoms): 292 s on 16 vCPUs (AMD EPYC).", "the phases, bands and saddle relaxed again in r²SCAN, in our DFT code, with steps from PET-MAD (96 atoms): 480 s on 8 vCPUs (AMD EPYC).", "r²SCAN single points in our DFT code, with a search for lower electronic states (96 atoms): 132 s on 16 vCPUs (AMD EPYC).", "the phases, bands and saddle relaxed again in PBEsol, in our DFT code, with steps from PET-MAD (96 atoms): 105 s on 8 vCPUs (AMD EPYC).", "the phases, bands and saddle relaxed again in LDA, in our DFT code, with steps from PET-MAD (96 atoms): 81 s on 8 vCPUs (AMD EPYC).", "HSE06 single points in our DFT code, with a search for lower electronic states (96 atoms): 66 s on one H100.", "r²SCAN+rVV10 single points in our DFT code, with a search for lower electronic states and Berry phases (96 atoms): 341 s on 16 vCPUs (AMD EPYC).", "r²SCAN single points in our DFT code, with a search for lower electronic states and Berry phases (96 atoms): 289 s on 16 vCPUs (AMD EPYC)."]}